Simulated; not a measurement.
{"formula": "FeRhPt2", "space_group": "P4/mmm", "property": "relaxed structure and formation energy", "method": {"name": "r²SCAN", "program": "dft", "known_error": "On magnetic metals in our tests, it missed measured formation enthalpies by 0.08 eV per atom and volumes by 2% on average. Its competing phases and elements may have used one too. Put on one zero, their energies agreed within 0.13 meV per atom in nine of ten, but about one magnetic run in fifty ended in another state."}, "notes": ["A learned potential took the relaxation's first steps, and DFT finished it. No distortion of lower symmetry was looked for, except any that an order of spins or orbitals brings, so the crystal may be unstable against one.", "The values with spin–orbit coupling rest on a further run, with no atom moved and the spins started along c. All the others leave it out.", "The hull is built from a list of measured and predicted phases of these elements, in the same method. Most of those were relaxed by a learned potential and then loosely by DFT, which in a few left the potential's cell as it was.", "In our tests the cohesive energies of 22 transition metals missed by 0.4 eV per atom on average, and a compound carries its elements' errors in proportion.", "The states at the Fermi level are averaged over about 0.1 eV.", "The formation energy is relative to ferromagnetic bcc Fe, fcc Rh and fcc Pt.", "Our list of phases has no other structure of this formula, so none was compared.", "r²SCAN puts the magnetic metals Cr, Fe and Co too low in energy beside many of their compounds, so one that has been made can seem unstable, most of all where that element is among its competing phases. In our tests, the formation energies of CoSb, Co₂P, Zr₂Co, HfCo₂, FeGe, FeSi and Cr₃Si lay about 0.1 to 0.2 eV per atom above measured ones, but those of Pt's alloys with Cr or Fe (CrPt₃, FePt, FePt₃ and Fe₃Pt) lay about as far below.", "r²SCAN can give a metal moments that are too large, or that the real one lacks, and can choose the wrong order."], "structure": {"cell": {"a": 3.828, "c": 3.899}, "sites": [["Fe", "1a", 0, 0, 0], ["Rh", "1c", 0.5, 0.5, 0], ["Pt", "2e", 0, 0.5, 0.5]], "relaxed_in": "r²SCAN", "before_relaxation": {"source": "a calculated one from the Open Quantum Materials Database", "space_group": "P4/mmm", "cell": {"a": 3.857, "c": 3.909}, "sites": [["Fe", "1a", 0, 0, 0], ["Rh", "1c", 0.5, 0.5, 0], ["Pt", "2e", 0, 0.5, 0.5]]}}, "values": {"formation_energy_eV_per_atom": -0.27, "energy_above_hull_meV_per_atom": 0, "cohesive_energy_eV_per_atom": 5.64, "band_gap_eV": 0.0, "states_at_fermi_level_per_eV_per_atom": 0.63, "unenhanced_sommerfeld_coefficient_mJ_per_K2_per_mol_of_atoms": 1.49, "density_g_per_cm3": 15.95, "volume_Å3_per_atom": 14.29, "magnetic_order": "ferromagnetic", "kind_of_order_is_decided_in_this_method": true, "net_moment_μB_per_formula_unit": 4.67, "formation_energy_with_spin_orbit_eV_per_atom": -0.262, "band_gap_with_spin_orbit_eV": 0.0, "states_at_fermi_level_with_spin_orbit_per_eV_per_atom": 0.65, "dimensions_of_bonding": 3, "is_polar": false, "nearest_neighbours_Å": {"Fe–Rh": 2.71, "Pt–Pt": 2.71}, "neighbours": {"Fe": "4 Rh at 2.71 Å and 8 Pt at 2.73 Å [cuboctahedron]", "Rh": "4 Fe at 2.71 Å and 8 Pt at 2.73 Å [cuboctahedron]", "Pt": "4 Pt at 2.71 Å, 4 Fe at 2.73 Å and 4 Rh at 2.73 Å [cuboctahedron]"}, "shortest_distances_of_other_pairs_Å": {"Fe–Fe": 3.83, "Rh–Rh": 3.83}, "lowest_mixture_of_other_formulas": [{"formula": "Fe2Rh3Pt3", "space_group": "Pmmm", "share_of_atoms": 0.667, "formation_energy_eV_per_atom": -0.242, "structure_is_from": "Alexandria"}, {"formula": "FePt3", "space_group": "Pm-3m", "share_of_atoms": 0.333, "formation_energy_eV_per_atom": -0.297, "structure_is_from": "the Materials Project"}], "energy_above_that_mixture_meV_per_atom": -9}, "notes_on_the_results": {"notes": ["The relaxed crystal is itself among the listed phases, one from OQMD."]}, "run_times": {"relaxation_and_ground_state": ["The learned potential PET-OMat, first guess at the structure, which DFT may not use (4 atoms): 12 s on 4 vCPUs (AMD EPYC).", "r²SCAN single point, 10 runs: from 6 s (4 atoms, 150 k-points, spin-polarised) to 19 s (8 atoms, 384 k-points, spin-polarised, light settings) on 4 vCPUs (AMD EPYC), summing to 2.0 min.", "r²SCAN single point, 2 runs (spin-polarised): 10 s (8 atoms, 800 k-points) and 11 s (16 atoms, 192 k-points, light settings) on 16 vCPUs (AMD EPYC).", "r²SCAN relaxation (4 atoms, 640 k-points, spin-polarised, 5 steps): 16 s on 4 vCPUs (AMD EPYC).", "r²SCAN relaxation, 4 runs (spin-polarised): from 12 s (8 atoms, 384 k-points, 5 steps) to 23 s (8 atoms, 800 k-points, 4 steps) on 16 vCPUs (AMD EPYC), summing to 61 s.", "r²SCAN single point (4 atoms, 700 k-points, spin-polarised, light settings): 18 s on 4 vCPUs (AMD EPYC).", "r²SCAN single point with band energies (4 atoms, 3,456 k-points, bands at 333 k-points, spin-polarised): 12 s on 16 vCPUs (Intel Xeon).", "r²SCAN single point with density of states (4 atoms, 2,662 k-points, spin-polarised): 26 s on 4 vCPUs (AMD EPYC).", "r²SCAN+SOC single point with density of states (4 atoms, 2,662 k-points): 69 s on 16 vCPUs (AMD EPYC).", "Together these used 56 vCPU-minutes."]}}